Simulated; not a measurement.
{"title": "HCl adding across the Ge–N back bond (to *NH) of (*N)₂(*NH)GeF, on β-Si₃N₄(0001) with 6.0 NH₂ and 6.0 NH per nm²", "sort": "addition across a back bond", "process": "chemical etching, by neutral molecules or atoms in a vacuum, with no ions, light or solvent", "equation": "(*N)₂(*NH)GeF + HCl(g) → (*N)₂GeClF···*NH₂", "notation": "A star marks an atom that is bound to the rest of the solid, a dot a dangling bond, and (g) one molecule or atom in the gas.", "surface": "β-Si₃N₄(0001) with 6.0 NH₂ and 6.0 NH per nm². Ge took the place of the reacting Si atom. On the reacting Ge atom, F took the place of NH₂.", "molecules": ["HCl, hydrogen chloride"], "series": [{"series": "A molecule breaks one of a surface atom's bonds (the proton's relay: none; the surface: β-Si₃N₄(0001) with 6.0 NH₂ and 6.0 NH per nm²; the site: 1; the bond: to *NH (a back bond); the atom's end groups: F; the atom's bonds to the solid: 3; the reacting element: Ge)", "what_changes": "the etchant", "here": "HCl"}, {"series": "A molecule breaks one of a surface atom's bonds (the etchant: HCl; the proton's relay: none; the surface: β-Si₃N₄(0001) with 6.0 NH₂ and 6.0 NH per nm²; the site: 1; the bond: to *NH (a back bond); the atom's end groups: F; the atom's bonds to the solid: 3)", "what_changes": "the reacting element", "here": "Ge"}, {"series": "A molecule breaks one of a surface atom's bonds (the etchant: HCl; the proton's relay: none; the surface: β-Si₃N₄(0001) with 6.0 NH₂ and 6.0 NH per nm²; the site: 1; the atom's end groups at first: F; the reacting element: Ge; the kind of bond: one to the solid; the earlier steps' gas: HF)", "what_changes": "the number of earlier steps on that atom", "here": "0, (*N)₂(*NH)GeF, bond to *NH (a back bond)"}], "method": {"slab": "The slab was cut from the bulk crystal, with five atomic planes. Its lowest layers are held at the bulk's places, and their cut bonds are capped with H. Its top was annealed with the learned potential PET-MAD-S 1.6, and r²SCAN+rVV10 then chose among several forms. For this record DFT relaxed all but the 60 held atoms of the slab's 157 (GeSi₄₄N₆₈H₄₃F), in a periodic cell of 13.16 by 13.16 Å at 120° (1.50 nm²) that is 25 Å high. The cell's sides and the held atoms' places were set beforehand, with our DFT code, another plane-wave PAW code.", "dft": "Plane-wave PAW DFT in VASP 6.6.1, with a cutoff of 500 eV, the Γ point alone, Gaussian smearing of 0.01 eV and a dipole correction. Each gas is one molecule in a box, at the same cutoff. The PAW datasets are VASP's Cl_h, F_GW_new, Ge_d, H_GW, N_GW_new and Si, whose projectors are applied in real space on slabs. Structures were converged on r²SCAN+rVV10's own forces, to 0.03 eV/Å unless a doubt says otherwise, by our optimiser, in which a learned potential only chooses the next point. Each energy is then a single point from a fresh start, with its total moment held at a whole number. Where a closed shell on a slab had orbitals that polarise easily, or a narrow gap, a start with opposed moments was tried too, and a triplet if that won, if the gap was narrow or, in r²SCAN+rVV10, if one atom had filled and empty levels close together. A molecule with a small gap was tried at other total moments. Other methods began from r²SCAN+rVV10's moments, and on a slab kept an open shell's total. The lowest state is given, and that search can miss a lower one. The values in HSE06-D3(BJ), rev-vdW-DF2 and RPBE are such single points on r²SCAN+rVV10's structures, and not those methods' own minima or saddles. RPBE has no dispersion term, so can put a state that dispersion binds, as it does a large adsorbed molecule, far too high. Short launches in RPBE start each run, seed its spins, and print the charges of r²SCAN+rVV10's orbitals, which they then hold still. Their energies and forces, of which VASP can warn, aren't used. HSE06's exact exchange is on VASP's coarser grid (PRECFOCK = Fast), which by an estimate puts about 1% of such cases off by 0.02 to 0.05 eV, or over 10% of a small value.", "search": "Paths were searched with the potential PET-MAD (PET-MAD-S 1.6, learned from r²SCAN without spin), with D3(BJ) added. From 1 choice of reacting atoms it relaxed 151 poses with the bonds half made, tried to climb from 1 of them to saddles, and drove the bonds from 16 other starts, and found 14 paths, repeats included. 3 of the lowest paths were then tried in DFT. The record gives one that runs downhill from the gas if there is one, and otherwise the lowest, preferring those without side reactions. Each saddle has a negative curvature in DFT, and was followed down on both sides. A lower path, or another reaction altogether, may exist. Any barrier between the gas and the path's start wasn't searched for in DFT. Beside those counts, a second search from 21 new starts, with another learned potential, offered DFT one further path. The lowest product was also sought by a second search, from new starts. Adsorbed forms were then sought again, by 228 relaxations on PET-MAD, this time also keeping those in which a proton passes to a base. Some began on the nearby NH₂ groups, which was only tried for hydrogen halides. DFT relaxed 3 of the new forms, which gave the adsorbed complex.", "clusters": "A value “on a cluster” is the slab's in HSE06-D3(BJ), plus the named method's less HSE06-D3(BJ)'s on H14ClFGeN4Si2, which is cut from each structure around the reacting atoms, with H on its 10 cut bonds. A gas is its own cluster. Those runs are PySCF's, all-electron and scalar-relativistic (X2C), with density fitting and no counterpoise correction. The functionals are in x2c-TZVPPall with added diffuse functions, and the VV10 and rVV10 terms are evaluated on densities that were converged without them. CCSD(T) is on restricted Hartree–Fock orbitals in x2c-TZVPPall, with a frozen core, and without the empty natural orbitals that MP2 and HSE06 hardly fill. MP2 adds those orbitals and the step to x2c-QZVPPall with diffuse functions, without extrapolating. Whatever the cluster leaves out, such as most of a molecule's binding by dispersion, stays the hybrid's. As a test of the cut, the change from r²SCAN+rVV10 to HSE06-D3(BJ) in the barrier differs by 0.01 eV between cluster and slab, or 1% of that value. In six steps of deposition, ωB97M-V's values on a cluster lay a mean 0.07 eV (6%) from its values on the whole slab in our DFT code, mostly binding more, and 0.19 eV (25%) for one adsorption.", "zero_point_terms": "They are harmonic, from the vibrations of 9 atoms at and around the reacting bonds, with all the others held. DFT's are from central differences of 0.03 Å, which soften the turning of an X–H, so that a free H₂'s or HF's reads up to about 200i cm⁻¹. "}, "known_errors": ["Where 17 saddles from the same search were set against experiments, mostly for small molecules on silicon and metals, r²SCAN+rVV10's energy from the gas was off by 0.38 eV on average (70% of their mean size), and too low in 16. Against seven measured activation energies of eliminations from silanes, halodisilanes and germanes in the gas, r²SCAN+rVV10 with zero-point terms was off by 0.18 eV on average (8%), and missed our mark on the changes between like reactions (0.28 eV off, or about 100% of their mean size). On those molecules ωB97M-V (7%) and CCSD(T) (5%) met our marks. The highest step of one atom's removal didn't predict the measured activation energies of eight whole etches of Si and SiO₂, and missed our mark. Three of those, all by halogens or their atoms, had a stage for which no path to a stable product was found, and the other five were off by 0.8 eV on average (about 80%). These checks, and any counts of repeated searches, are from calculations in our DFT code, another code. The quickest 26 of 28 steps that were searched afresh in both codes had the same sort of outcome, though in one a search found only a part of the path. Their r²SCAN+rVV10 barriers and other energies differed by a mean 0.018 eV (under 2%), and by at most 0.05 eV but for two reaction energies (0.13 and 0.28 eV), whose searches probably found different products. The other 2 weren't compared.", "In a random 44 steps with a whole barrier, a harder search from another seed moved that by a mean 0.04 eV (3%), and lowered no highest saddle by over 0.05 eV, but in two it found only a barrier 0.3 or 0.5 eV (5 or 48%) higher. Of eight with a partial or stray path, it lowered one by 1.05 eV (75% of those barriers' mean). Of 11 with no barrier, it gave a saddle in one. ", "Energies are electronic ones, extrapolated to no smearing, with no zero-point, thermal or entropy terms and no spin–orbit coupling. They hold for this slab and coverage, and the slab's size wasn't varied for this case.", "A lower adsorbed form may still lie nearby. "], "doubts": ["The crystal's own narrow channels run straight through the slab, to its held back.", "Some of these results are doubtful; see the notes after them."], "reacting_bonds": {"mechanism_searched": "The reacting Ge atom gains Cl, and its N gains H. The learned potential found no product in which those two stay apart, so they may keep a dative bond (···).", "site_and_mechanism": "directly", "bonds_to_form": ["Ge85–Cl158", "N99–H159"], "bonds_to_break": ["Cl158–H159"], "bonds_free_to_break_or_stay": ["Ge85–N99"]}, "outcome": "Two saddles were found on the path.", "values": [{"quantity": "barrier", "definition": "The energy of saddle 1 less that of the adsorbed complex. It's the path's largest rise from a minimum to a later saddle. The path itself starts 0.64 eV above the latter, and no barrier between those two was calculated.", "eV": {"r²SCAN+rVV10": 1.29, "CCSD(T) on a cluster": 1.37, "HSE06-D3(BJ)": 1.36, "rev-vdW-DF2": 1.25, "RPBE": 1.25, "ωB97M-V on a cluster": 1.39}, "agreement": "The slab's 3 methods with dispersion span 0.11 eV, or 9% of r²SCAN+rVV10's value.", "zero_point_term_to_add_eV": {"r²SCAN+rVV10": -0.15}}, {"quantity": "saddle's energy from the gas", "definition": "The energy of saddle 1 less that of the reactants apart. It's negative where the saddle lies below the gas's level.", "eV": {"r²SCAN+rVV10": 0.19, "CCSD(T) on a cluster": 0.44, "HSE06-D3(BJ)": 0.24, "rev-vdW-DF2": 0.25, "RPBE": 0.76, "ωB97M-V on a cluster": 0.39}, "agreement": "The slab's 3 methods with dispersion agree on the sign, and span 0.06 eV, or 32% of r²SCAN+rVV10's value. RPBE, without dispersion, has the same sign as r²SCAN+rVV10.", "zero_point_term_to_add_eV": {"r²SCAN+rVV10": 0.0}}, {"quantity": "reverse barrier", "definition": "The energy of saddle 1 less that of intermediate 2. It's the largest such rise on the way back from the path's end.", "eV": {"r²SCAN+rVV10": 0.94, "CCSD(T) on a cluster": 1.0, "HSE06-D3(BJ)": 0.99, "rev-vdW-DF2": 0.9, "RPBE": 0.88, "ωB97M-V on a cluster": 1.07}, "agreement": "The slab's 3 methods with dispersion span 0.09 eV, or 10% of r²SCAN+rVV10's value.", "zero_point_term_to_add_eV": {"r²SCAN+rVV10": -0.12}}, {"quantity": "adsorption energy", "definition": "The energy of the adsorbed complex less that of the reactants apart. It's negative where the gas binds, and includes a proton's move to a base. Only places near the reacting sites were searched.", "eV": {"r²SCAN+rVV10": -1.1, "CCSD(T) on a cluster": -0.94, "HSE06-D3(BJ)": -1.11, "rev-vdW-DF2": -1.0, "RPBE": -0.49, "ωB97M-V on a cluster": -1.0}, "agreement": "The slab's 3 methods with dispersion agree on the sign, and span 0.11 eV, or 10% of r²SCAN+rVV10's value. RPBE, without dispersion, has the same sign as r²SCAN+rVV10.", "zero_point_term_to_add_eV": {"r²SCAN+rVV10": 0.15}}, {"quantity": "reaction energy", "definition": "The energy of the path's end less that of the reactants apart. It's negative where the step releases energy. The product is the minimum in which this path ends, and may not be the lowest.", "eV": {"r²SCAN+rVV10": -0.18, "CCSD(T) on a cluster": 0.13, "HSE06-D3(BJ)": -0.09, "rev-vdW-DF2": -0.1, "RPBE": 0.53, "ωB97M-V on a cluster": -0.03}, "agreement": "The slab's 3 methods with dispersion agree on the sign, and span 0.09 eV, or 50% of r²SCAN+rVV10's value. RPBE, without dispersion, has the opposite sign to r²SCAN+rVV10. CCSD(T) on a cluster has the opposite sign to r²SCAN+rVV10.", "zero_point_term_to_add_eV": {"r²SCAN+rVV10": 0.17}}], "rate_constants": {"about": "log₁₀ of rates in s⁻¹ over one saddle at one site, by harmonic transition-state theory. Each takes its method's energies, and r²SCAN+rVV10's quantum vibrations of the atoms that the zero-point terms cover, with those under 50 cm⁻¹ raised to that. The spread is that of the methods with dispersion. It isn't the whole error, since tunnelling, other paths, anharmonic motion and the other atoms' entropy are left out. None is given where a barrier is too low for the theory, or from a molecule that the method binds by under 3kT. They haven't been checked against measurements, and aren't rates of growth or etching.", "tables": [{"of": "From the gas over saddle 1. It's for a free site and an ideal gas at 1 Torr, and holds while adsorbed molecules mostly desorb again. None is given where they would mostly fill the site.", "rates": [{"celsius": 250, "log10_per_second": {"r²SCAN+rVV10": 0.6, "CCSD(T) on a cluster": -1.8, "HSE06-D3(BJ)": 0.1, "rev-vdW-DF2": 0.0, "RPBE": -4.9, "ωB97M-V on a cluster": -1.3}, "spread_in_decades": 2.4}, {"celsius": 600, "log10_per_second": {"r²SCAN+rVV10": 1.4, "CCSD(T) on a cluster": 0.0, "HSE06-D3(BJ)": 1.1, "rev-vdW-DF2": 1.1, "RPBE": -1.9, "ωB97M-V on a cluster": 0.3}, "spread_in_decades": 1.4}]}, {"of": "From the adsorbed complex over saddle 1. ", "rates": [{"celsius": 25, "log10_per_second": {"r²SCAN+rVV10": -6.7, "CCSD(T) on a cluster": -8.1, "HSE06-D3(BJ)": -7.8, "rev-vdW-DF2": -6.0, "RPBE": -6.0, "ωB97M-V on a cluster": -8.4}, "spread_in_decades": 2.4}, {"celsius": 250, "log10_per_second": {"r²SCAN+rVV10": 1.8, "CCSD(T) on a cluster": 1.0, "HSE06-D3(BJ)": 1.2, "rev-vdW-DF2": 2.2, "RPBE": 2.2, "ωB97M-V on a cluster": 0.8}, "spread_in_decades": 1.4}, {"celsius": 600, "log10_per_second": {"r²SCAN+rVV10": 6.4, "CCSD(T) on a cluster": 5.9, "HSE06-D3(BJ)": 6.0, "rev-vdW-DF2": 6.6, "RPBE": 6.6, "ωB97M-V on a cluster": 5.8}, "spread_in_decades": 0.8}]}, {"of": "Backwards from intermediate 2 over saddle 1.", "rates": [{"celsius": 25, "log10_per_second": {"r²SCAN+rVV10": -1.2, "CCSD(T) on a cluster": -2.2, "HSE06-D3(BJ)": -2.0, "rev-vdW-DF2": -0.6, "RPBE": -0.1, "ωB97M-V on a cluster": -3.4}, "spread_in_decades": 2.8}, {"celsius": 250, "log10_per_second": {"r²SCAN+rVV10": 4.9, "CCSD(T) on a cluster": 4.3, "HSE06-D3(BJ)": 4.4, "rev-vdW-DF2": 5.3, "RPBE": 5.5, "ωB97M-V on a cluster": 3.6}, "spread_in_decades": 1.7}, {"celsius": 600, "log10_per_second": {"r²SCAN+rVV10": 8.2, "CCSD(T) on a cluster": 7.9, "HSE06-D3(BJ)": 7.9, "rev-vdW-DF2": 8.4, "RPBE": 8.6, "ωB97M-V on a cluster": 7.4}, "spread_in_decades": 1.0}]}]}, "notes": ["In the adsorbed complex a proton is already shared or has passed to a base, and no other bond has changed. That is the lowest state found before the highest saddle.", "Where two minima follow each other on the path, the saddle between them wasn't located. They can differ in conformation or in bonding.", "A separate search over sites and conformers found no product of this equation alone that lies more than 0.05 eV below this path's."], "states": {"about": "All of these are r²SCAN+rVV10's, unless a key names another method. An atom's number is its place in the cell, and a bonded neighbour is any atom within about 1.3 times the sum of the covalent radii, which at a saddle can be a mere contact. Energies count from the surface before the step, with any arriving gas far away. An imaginary wavenumber is from DFT's curvature along a direction that the optimiser's model gave, so its size is roughly a lower limit. Stiff vibrations are the harmonic ones above 1300 cm⁻¹, of the atoms around the reacting bonds alone. A slab's gap and edges are those of the whole thin slab at its k-points, surface states and underside included, so they aren't the material's own. Where a molecule has no bound empty level, its LUMO is a state of its box. The dipole is the whole cell's, and is positive where its positive end is on top. Bader's charges are from VASP's smooth valence density, in basins that critic2 found, and in tests lay up to 0.23 e from those of our DFT code (about 6% of Si's, and 10% of H's). ", "in_order": [{"state": "the surface before the step", "is": "a minimum", "lengths_Å": {"Ge85–N99": 1.8}, "stiff_vibrations_per_cm": [3377], "bonded_neighbours_Å": {"Ge85": "F157 1.76, N99 1.80, N94 1.81, N79 1.81", "N99": "H132 1.02, Si72 1.72, Ge85 1.80"}, "bader_charges_e": {"Ge85": 2.28, "N99": -1.77}, "gap_eV": {"r²SCAN+rVV10": 3.91, "HSE06-D3(BJ)": 4.38}, "band_edges_from_the_vacuum_eV": {"r²SCAN+rVV10": {"highest_filled": -4.49, "lowest_empty": -0.59}, "HSE06-D3(BJ)": {"highest_filled": -5.09, "lowest_empty": -0.7}}, "dipole_e_Å": 0.54, "angles_deg": {"Ge85–N99–Si72": 124}}, {"state": "the arriving gas", "is": "a molecule of HCl", "lengths_Å": {"Cl158–H159": 1.28}, "stiff_vibrations_per_cm": [2979], "bonded_neighbours_Å": {"Cl158": "H159 1.28", "H159": "Cl158 1.28"}, "bader_charges_e": {"Cl158": -0.3, "H159": 0.3}, "homo_lumo_gap_eV": {"r²SCAN+rVV10": 7.79, "HSE06-D3(BJ)": 8.3}}, {"state": "the adsorbed complex", "is": "a minimum off the path, the lowest that was found before the step's heavy atoms react, which may lie at another site", "energy_eV": -1.1, "lengths_Å": {"Cl158–H159": 1.94, "H159–N150": 1.06, "H159–H156": 1.64}, "stiff_vibrations_per_cm": [2601, 3369], "bonded_neighbours_Å": {"N150": "H153 1.02, H156 1.03, H159 1.06, Si93 1.83", "H156": "N150 1.03", "Cl158": "none", "H159": "N150 1.06"}, "bader_charges_e": {"N150": -1.55, "H156": 0.52, "Cl158": -0.78, "H159": 0.53, "sum over the atoms from the gas": -0.24}, "gap_eV": {"r²SCAN+rVV10": 4.3, "HSE06-D3(BJ)": 4.89}, "dipole_e_Å": -0.14, "other_bonds_since_the_reactants": "N150–H159 formed"}, {"state": "the path's start", "is": "a minimum", "energy_eV": -0.47, "lengths_Å": {"Ge85–Cl158": 4.06, "N99–H159": 3.72, "Cl158–H159": 1.31, "Ge85–N99": 1.79}}, {"state": "saddle 1", "is": "a saddle", "energy_eV": 0.19, "lengths_Å": {"Ge85–Cl158": 3.39, "N99–H159": 1.36, "Cl158–H159": 1.55, "Ge85–N99": 1.87}, "angles_deg": {"H159–Cl158–Ge85": 39, "N99–Ge85–Cl158": 58, "Cl158–H159–N99": 160, "Ge85–N99–H159": 94}, "imaginary_wavenumber_per_cm": 801, "stiff_vibrations_per_cm": [1474, 3101], "bonded_neighbours_Å": {"Ge85": "F157 1.74, N94 1.79, N79 1.80, N99 1.87", "N99": "H132 1.04, Si72 1.80, Ge85 1.87", "Cl158": "H159 1.55", "H159": "Cl158 1.55"}, "bader_charges_e": {"Ge85": 2.27, "N99": -1.7, "Cl158": -0.61, "H159": 0.44, "sum over the atoms from the gas": -0.17}, "gap_eV": {"r²SCAN+rVV10": 4.23, "HSE06-D3(BJ)": 4.79}, "dipole_e_Å": -0.02}, {"state": "intermediate 1", "is": "a minimum", "energy_eV": -0.18, "lengths_Å": {"Ge85–Cl158": 3.59, "N99–H159": 1.03, "Cl158–H159": 3.11, "Ge85–N99": 1.92}}, {"state": "intermediate 2", "is": "a minimum", "energy_eV": -0.75, "lengths_Å": {"Ge85–Cl158": 4.79, "N99–H159": 1.11, "Cl158–H159": 3.18, "Ge85–N99": 1.89}, "stiff_vibrations_per_cm": [1326, 1551, 2139, 3228], "bonded_neighbours_Å": {"Ge85": "F157 1.74, N94 1.78, N79 1.80, N99 1.89", "N99": "H132 1.03, H159 1.11, Si72 1.81, Ge85 1.89", "Cl158": "none", "H159": "N99 1.11"}, "bader_charges_e": {"Ge85": 2.28, "N99": -1.69, "Cl158": -0.79, "H159": 0.54, "sum over the atoms from the gas": -0.25}, "gap_eV": {"r²SCAN+rVV10": 4.45, "HSE06-D3(BJ)": 5.02}, "dipole_e_Å": -0.34}, {"state": "saddle 2", "is": "a saddle", "energy_eV": -0.11, "lengths_Å": {"Ge85–Cl158": 3.03, "N99–H159": 1.06, "Cl158–H159": 2.64, "Ge85–N99": 1.91}, "angles_deg": {"H159–Cl158–Ge85": 52, "N99–Ge85–Cl158": 71, "Cl158–H159–N99": 99, "Ge85–N99–H159": 112}, "stiff_vibrations_per_cm": [1579, 2773, 3019], "bonded_neighbours_Å": {"Ge85": "F157 1.74, N94 1.79, N79 1.84, N99 1.91", "N99": "H132 1.04, H159 1.06, Si72 1.80, Ge85 1.91", "Cl158": "none", "H159": "N99 1.06"}, "bader_charges_e": {"Ge85": 2.28, "N99": -1.69, "Cl158": -0.8, "H159": 0.54, "sum over the atoms from the gas": -0.26}, "gap_eV": {"r²SCAN+rVV10": 4.07, "HSE06-D3(BJ)": 4.74}, "dipole_e_Å": -0.34}, {"state": "the path's end", "is": "a minimum", "energy_eV": -0.18, "lengths_Å": {"Ge85–Cl158": 2.46, "N99–H159": 1.05, "Cl158–H159": 2.56, "Ge85–N99": 1.95}, "stiff_vibrations_per_cm": [1609, 2850, 3038], "bonded_neighbours_Å": {"Ge85": "F157 1.79, N94 1.82, N79 1.89, N99 1.95, Cl158 2.46", "N99": "H132 1.04, H159 1.05, Si72 1.78, Ge85 1.95", "Cl158": "Ge85 2.46", "H159": "N99 1.05"}, "bader_charges_e": {"Ge85": 2.25, "N99": -1.69, "Cl158": -0.68, "H159": 0.52, "sum over the atoms from the gas": -0.16}, "gap_eV": {"r²SCAN+rVV10": 3.71, "HSE06-D3(BJ)": 4.51}, "dipole_e_Å": 0.18}]}, "structures": {"about": "Positions in Å of the reacting groups and the atoms that hold them, with the vacuum along +z. The minima and saddles are r²SCAN+rVV10's. The slab is periodic in its plane, so two bonded atoms may be printed a cell apart.", "the path's start": "Si72 -1.18 2.41 11.57; N79 1.98 1.34 11.49; Ge85 1.55 2.24 12.99; N94 2.23 3.89 13.23; N99 -0.24 2.39 13.01; H132 -0.51 3.15 13.64; F157 2.08 1.38 14.47; Cl158 2.24 3.17 16.88; H159 2.18 2.39 15.83", "saddle 1": "Si72 -1.19 2.38 11.60; N79 1.97 1.34 11.48; Ge85 1.64 2.24 13.00; N94 2.24 3.91 13.22; N99 -0.22 2.43 13.11; H132 -0.36 3.41 13.44; F157 2.30 1.30 14.31; Cl158 -0.02 2.21 15.96; H159 -0.27 2.14 14.44", "saddle 2": "Si72 -1.21 2.42 11.51; N79 1.95 1.35 11.53; Ge85 1.63 2.18 13.14; N94 2.22 3.87 13.20; N99 -0.26 2.42 13.04; H132 -0.40 3.32 13.55; F157 2.53 1.18 14.25; Cl158 0.48 2.33 15.94; H159 -0.77 1.77 13.69", "the path's end": "Si72 -1.21 2.42 11.49; N79 1.93 1.35 11.58; Ge85 1.63 2.12 13.28; N94 2.24 3.83 13.21; N99 -0.28 2.44 13.00; H132 -0.41 3.35 13.50; F157 2.86 1.11 14.11; Cl158 0.83 2.04 15.60; H159 -0.82 1.80 13.65"}, "notes_on_the_results": {"doubts": ["The path's start lies 0.64 eV above the adsorbed complex. No path up to it was converged, so a higher saddle may lie there."]}, "run_times": ["search for the lowest product with the learned potential PET-MAD and D3(BJ), 2 runs (159 atoms): 584 to 666 s each on 16 vCPUs (AMD EPYC).", "search for the step's paths with the learned potential PET-MAD and D3(BJ) (159 atoms): 2,631 s on 16 vCPUs (Intel Xeon).", "starts for a second search with the learned potential PET-MAD and D3(BJ) (159 atoms): 382 s on 8 vCPUs (Intel Xeon).", "searches for saddles and their ends with a learned potential, and not DFT (159 atoms): 62 s on one shared H100.", "single points on a second search's paths with the learned potential PET-MAD and D3(BJ) (159 atoms): 79 s on 4 vCPUs (Intel Xeon).", "first guesses at the step's saddles with the learned potential PET-MAD and D3(BJ) (159 atoms): 406 s on 16 vCPUs (AMD EPYC).", "relaxations with a learned potential, and not DFT (159 atoms): 38 s on one shared H100.", "checks of the proposed structures with the learned potential PET-MAD and D3(BJ) (159 atoms): 85 s on 8 vCPUs (AMD EPYC).", "search for adsorbed complexes with the learned potential PET-MAD and D3(BJ), 2 runs (159 atoms): 777 to 1,076 s each on 16 vCPUs (AMD EPYC, Intel Xeon).", "single points of a molecule or a capped cluster in HSE06-D3(BJ), ωB97M-V, r²SCAN+rVV10, in a triple-zeta basis, in PySCF, 7 runs (2 to 23 atoms): 6 to 272 s each on 8 vCPUs (AMD EPYC, Intel Xeon).", "CCSD(T) of a molecule or a capped cluster in a triple-zeta basis, with MP2 in a quadruple-zeta one, in PySCF, 6 runs (21 to 23 atoms): 815 to 2,301 s each on 16 vCPUs (AMD EPYC, Intel Xeon).", "CCSD(T) of a molecule or a capped cluster in a triple-zeta basis, with MP2 in a quadruple-zeta one, in PySCF (2 atoms): 8 s on 8 vCPUs (AMD EPYC)."]}